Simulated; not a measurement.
{"formula": "CO2", "space_group": "P4_2/mnm", "property": "band gap", "method": {"name": "HSE06, without phonons or spin–orbit coupling, but for the values that name the coupling", "program": "dft", "known_error": "In our tests on crystals of molecules or rare-gas atoms, HSE06's gap was 2 to 4.6 eV narrower than our G₀W₀'s and 3.8 narrower than one measured band gap, though 0.3 above one edge of absorption."}, "caution": "The crystal's structure or ground state is in some doubt; see the notes after the results.", "values": {"band_gap_eV": 8.43, "gap_type": "indirect", "valence_top_at": "A", "conduction_bottom_at": "Γ", "least_direct_gap_eV": 8.95, "least_direct_gap_at": "Γ", "band_gap_with_spin_orbit_eV": 8.43}, "structure": {"cell": {"a": 4.193, "c": 4.605}, "sites": [["C", "2a", 0, 0, 0], ["O", "4f", 0.1957, 0.1957, 0]], "relaxed_in": "r²SCAN+rVV10", "starting_structure": "a calculated one from the Open Quantum Materials Database"}, "ground_state": {"method": "r²SCAN+rVV10", "program": "dft", "energy_above_hull_meV_per_atom": 9, "band_gap_eV": 7.19, "magnetic_order": "none"}, "notes_on_the_results": {"notes": ["Spin–orbit coupling doesn't change the gap in r²SCAN on this structure, and so is taken not to change HSE06's.", "The remaining notes are on the crystal's structure and ground state.", "The crystal's relaxation began in space group Pnnm with 6 atoms in the primitive cell, and ended within 0.03 Å of the higher symmetry of space group P4_2/mnm.", "The crystal lies 9 meV per atom above another structure of this formula, a measured one (COD 9007643) in space group Pa-3."]}, "run_times": {"this_property": ["HSE06 single point (6 atoms, 64 k-points): 7 s on 16 vCPUs (AMD EPYC).", "r²SCAN single point, 2 runs (6 atoms): 2 s (120 k-points) and 4 s (490 k-points) on 4 vCPUs (AMD EPYC).", "r²SCAN single point with band energies, 2 runs (6 atoms, 120 k-points): 2 s (bands at 16 k-points) and 5 s (bands at 142 k-points) on 4 vCPUs (AMD EPYC).", "r²SCAN+SOC single point with band energies (6 atoms, 120 k-points, with a search for the band edges): 12 s on 16 vCPUs (AMD EPYC).", "Together these used 5.9 vCPU-minutes.", "Of these, the runs added for a study of the band edges with spin–orbit coupling used 4.1 vCPU-minutes."]}}